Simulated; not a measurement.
{"formula": "Sc6PtSn2", "space_group": "P-62m", "property": "Mössbauer parameters", "of": {"nucleus": "119Sn"}, "method": {"name": "r²SCAN", "program": "dft", "known_error": "In our tests its isomer shifts missed 27 measured ones by 0.12 mm/s on average, and its splittings were typically a quarter off, and too large for tin(II)."}, "notes": ["The parameters are for atoms at rest. Velocities are for the γ ray of 23.87 keV. The splitting has the sign of eQVzz, for the excited level's tabulated quadrupole moment Q of −132 mb (Stone, IAEA, INDC(NDS)-0833, 2021).", "The hyperfine field rests on the calculated magnetic order, leaves out its orbital and dipolar parts, and isn't given as a value. At Sb in Pd₂MnSb it was 15% too large (Phys. Rev. C 13, OSTI 7362589).", "The isomer shift is against CaSnO₃ or SnO₂, from the density at the nucleus by a straight line that is fitted to the measured shifts of 27 sites. How well it ranks similar crystals hasn't been tested.", "Spin–orbit coupling is left out, which can move the gradients at and beside Pt and Sn. In our tests it moved some heavy elements' by next to nothing, and Bi's in Bi₂Se₃ by over half.", "The gradients are those of the magnetic state, whose order, uneven filling of the orbitals or slight distortion can give a site a gradient or an asymmetry that the structure's symmetry forbids.", "The remaining notes are on the crystal's structure and ground state.", "r²SCAN can give a metal moments that are too large, or that the real one lacks, and can choose the wrong order."], "values": {"sites": {"Sn": {"isomer_shift_mm_per_s": 1.78, "quadrupole_splitting_mm_per_s": -0.97, "Vzz_1e21_V_per_m2": 11.7, "asymmetry": 0, "Vzz_axis": "along c", "contact_hyperfine_field_T": null}}}, "structure": {"cell": {"a": 7.878, "c": 3.804}, "sites": [["Sc", "3f", 0.3957, 0, 0], ["Sc", "3g", 0.7544, 0, 0.5], ["Pt", "1a", 0, 0, 0], ["Sn", "2d", "1/3", "2/3", 0.5]], "relaxed_in": "r²SCAN", "starting_structure": "a calculated one from the Alexandria database"}, "ground_state": {"method": "r²SCAN", "program": "dft", "energy_above_hull_meV_per_atom": 26, "magnetic_order": "ferromagnetic"}, "notes_on_the_results": {"notes": ["At Sn the calculation gives a contact hyperfine field of −8.8 T, counted as positive along the crystal's net spin moment.", "By Löwdin's projections, Sn's valence shell holds 1.45 s and 3.54 p electrons, of which the p orbital along the axis of Vzz holds 1.07 electrons, and the two across it 1.24 each on average. These counts move charge from anions to cations, so they compare only between sites with like neighbours, and to about 0.03 electron. In our tests an imbalance of under 0.2 electron followed the gradient poorly. In a few test crystals an s electron was worth about +3.6 mm/s of shift, and a p electron −0.4."]}, "run_times": {"this_property": ["r²SCAN single point with electric field gradients, 2 runs (9 atoms, spin-polarised): 45 s (1,088 k-points) and 83 s (2,662 k-points) on 16 vCPUs (AMD EPYC).", "r²SCAN single point (9 atoms, 624 k-points, spin-polarised): 2.0 min on 4 vCPUs (AMD EPYC).", "Together these used 42 vCPU-minutes."]}}